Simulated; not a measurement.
{"formula": "CaAgCrCl6", "space_group": "P-31c", "property": "band gap", "method": {"name": "HSE06, without phonons or spin–orbit coupling", "program": "dft", "known_error": "In our tests on 44 magnetic insulators of 3d metals, HSE06 missed the measured gap, mostly an edge of absorption, by 0.7 eV on average, and was usually too wide."}, "notes": ["HSE06's band edges were sought on its k-mesh, at points where the ground state's bands lie at or near their edges, and where its own levels pointed to a narrower gap. So a place that symmetry doesn't fix is usually taken from those bands, and is only rough.", "Excitations within a partly filled d shell can absorb light far below this gap.", "Coordinates of k are in the reciprocal axes of the conventional cell.", "The remaining notes are on the crystal's structure and ground state.", "r²SCAN+U can choose the wrong magnetic order, or give one to a crystal that really has none."], "values": {"band_gap_eV": 3.25, "gap_type": "direct", "valence_top_at": "near k = (0.65, −0.3, 0.36)", "conduction_bottom_at": "near k = (0.65, −0.3, 0.36)", "least_direct_gap_eV": 3.25, "sizes_of_the_largest_moments_within_atomic_spheres_μB": {"Cr": 2.79}}, "structure": {"cell": {"a": 6.568, "c": 11.603}, "sites": [["Ag", "2b", 0, 0, 0], ["Ca", "2c", "1/3", "2/3", 0.25], ["Cr", "2d", "2/3", "1/3", 0.25], ["Cl", "12i", 0.0405, 0.3717, 0.6307]], "relaxed_in": "r²SCAN+U (U = 1 eV on Cr)", "starting_structure": "a calculated one from the Alexandria database"}, "ground_state": {"method": "r²SCAN+U", "program": "dft", "energy_above_hull_meV_per_atom": 26, "band_gap_eV": 2.07, "magnetic_order": "ferromagnetic"}, "notes_on_the_results": {"notes": ["Both edges belong to the majority spin.", "The valence bands are as high at M, to within 0.01 eV."]}, "run_times": {"this_property": ["HSE06 single point with band energies (18 atoms, 32 k-points, bands at 3 k-points, spin-polarised): 96 s on 16 vCPUs (Intel Xeon)."]}}